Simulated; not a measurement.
{"formula": "Pa(SeO3)2F", "space_group": "C2/c", "property": "lattice thermal conductivity", "of": {"temperature_K": 300}, "method": {"name": "harmonic phonons by finite displacements in r²SCAN", "program": "Our DFT code for the forces and phonopy 4.13 for the interpolation, with our own scripts for the force constants and sums", "known_error": "In our tests of r²SCAN, 11 of 136 crystals with a measured structure had an imaginary mode, and in 7 crystals whose lowest mode was at 20i to 73i cm⁻¹, VASP's lay within 9 cm⁻¹ of it."}, "notes": ["Wavevectors q are in the reciprocal axes of the conventional cell.", "The vibrations are calculated without spin–orbit coupling, which can shift them with such heavy atoms.", "The remaining notes are on the crystal's structure and ground state.", "Few compounds of Pa have been made, so a missing competing phase is likelier than usual.", "Where empty 5f levels set the gap, that in r²SCAN can be far narrower than a hybrid functional's, and we haven't tested it against measurement.", "With spin–orbit coupling a gap in r²SCAN is usually too narrow, so it needn't be nearer the real one than the gap without."], "caution": "Some of these results are doubtful; see the notes after them.", "values": {"conductivity_W_per_m_K": null}, "structure": {"cell": {"a": 11.95, "b": 7.071, "c": 8.765, "beta": 117.87}, "sites": [["Pa", "4e", 0, 0.2356, 0.25], ["Se", "8f", 0.1823, 0.3043, 0.7398], ["O", "8f", 0.0923, 0.2429, 0.5251], ["O", "8f", 0.1142, 0.4851, 0.2406], ["O", "8f", 0.1861, 0.1171, 0.2649], ["F", "4e", 0, 0.9342, 0.25]], "relaxed_in": "r²SCAN", "starting_structure": "a calculated one from the Alexandria database"}, "ground_state": {"method": "r²SCAN", "program": "our DFT code", "energy_above_hull_meV_per_atom": 0, "magnetic_order": "none"}, "notes_on_the_results": {"notes": ["No conductivity was calculated, since the Boltzmann equation needs every phonon to be real.", "There are imaginary modes at 2 of the 6 wavevectors that were calculated. The lowest calculated mode is 24i cm⁻¹ at q = (0, 0, 1/2). It has 78% of its kinetic energy on O and 11% on Pa. O moves furthest. So the crystal would probably distort at 0 K, unless zero-point motion prevents it. Heat can make such a structure stable, which harmonic phonons can't show."]}, "run_times": {"this_property": ["Our DFT code, r²SCAN single point (20 atoms, 4×4×4 k-mesh): 27 s on 4 vCPUs (Intel Xeon).", "Our DFT code, r²SCAN single point, 140 runs: from 11 s (20 atoms, 4×4×4 k-mesh) to 96 s (40 atoms, 32 k-points) on 16 vCPUs, summing to 80 min.", "Our DFT code, r²SCAN DFPT permittivity and Born charges with their ground state (20 atoms, 30 k-points, 384-point k-mesh for the field's response in a reduced basis): 10 min on 16 vCPUs (Intel Xeon).", "phonopy, phonon spectrum and thermal properties from given force constants (20 atoms): 9 s on 4 vCPUs (AMD EPYC).", "phonopy, phonon density of states from given force constants (20 atoms): 5 s on 4 vCPUs (AMD EPYC).", "Together these used 24 vCPU-hours."]}}